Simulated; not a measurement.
{"formula": "YbPtIn2", "space_group": "Cmcm", "property": "electric field gradients and quadrupole couplings", "method": {"name": "r²SCAN", "program": "dft", "known_error": "These runs use's own PAW data, which differ from the ground state's."}, "notes": ["The gradients are for atoms at rest. Vzz is the tensor's principal value of largest size. A coupling is the size of eQVzz/h, for the isotope's tabulated quadrupole moment Q (Stone, IAEA, INDC(NDS)-0833, 2021).", "Spin–orbit coupling is left out, which can move the gradients at and beside Yb, Pt and In. In our tests it moved some heavy elements' by next to nothing, and Bi's in Bi₂Se₃ by over half.", "We haven't compared a gradient at Pt with measurement, so the known error doesn't cover it.", "The remaining notes are on the crystal's structure and ground state.", "r²SCAN binds trivalent Yb too weakly, by about 0.6 eV for each Yb atom beyond its usual error, and divalent YbCl₂ by 0.4, in our tests against measurement. It also puts Yb's filled 4f levels too high, which narrows the gap of a compound of divalent Yb or closes it."], "caution": "Some of these results are doubtful; see the notes after them.", "structure": {"cell": {"a": 4.386, "b": 10.348, "c": 7.849}, "sites": [["Yb", "4c", 0, 0.0685, 0.25], ["Pt", "4c", 0, 0.7816, 0.25], ["In", "8f", 0, 0.3582, 0.0513]], "relaxed_in": "r²SCAN", "starting_structure": "a calculated one from the Materials Project"}, "values": {"sites": {"Yb": {"Vzz_1e21_V_per_m2": null}, "Pt": {"Vzz_1e21_V_per_m2": 8.16, "asymmetry": 0.93, "Vzz_axis": "along b (towards a neighbouring Yb)"}, "In": {"Vzz_1e21_V_per_m2": 7.61, "asymmetry": 0.37, "isotope": "115In", "quadrupole_coupling_size_MHz": 142, "highest_NQR_line_MHz": 23.4}}}, "ground_state": {"method": "r²SCAN", "program": "dft", "energy_above_hull_meV_per_atom": 0, "magnetic_order": "none"}, "notes_on_the_results": {"notes": ["In 10²¹ V/m², Vzz comes out as +16.7 (asymmetry 0.86) at Yb. That isn't given as a value, since the f shell may be partly filled, and this calculation can't be relied on for which of its orbitals are filled.", "By Löwdin's projections in the DFT code, Pt's d orbitals hold 9.06 electrons, and dxy + dx²−y² − (dxz + dyz)/2 − dz² is −0.03, with z along the axis of Vzz. These counts move charge from anions to cations, so they compare only between sites with like neighbours, and to about 0.03 electron. A positive imbalance makes Vzz more positive, but uneven p orbitals, which aren't counted, often outweigh it.", "The gradient at Pt is what is left of large parts that cancel.", "At In, a coarser mesh of k-points may change the gradient by up to a quarter, or by 0.04 × 10²¹ V/m² where it is small.", "Where the asymmetry is near 1, Vzz's sign and axis say little."]}, "run_times": {"this_property": ["r²SCAN single point with electric field gradients (8 atoms, 2,240 k-points): 2.6 min on 4 vCPUs (Intel Xeon).", "r²SCAN single point with electric field gradients on a coarser k-mesh as a check (8 atoms, 1,024 k-points): 44 s on 4 vCPUs (Intel Xeon).", "r²SCAN single point (8 atoms, 540 k-points): 55 s on 4 vCPUs (AMD EPYC).", "Together these used 17 vCPU-minutes."]}}